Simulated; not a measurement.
{"film": "amorphous Y₂O₃", "guest": "Tl", "charge": "+1", "method": "Plane-wave PAW DFT in our DFT code, at Γ, in fixed periodic cells with one added atom of the guest. Many starts were proposed by a learned potential, and r²SCAN found every structure here, with a cutoff of 330 eV, coarse grids and a held total spin. Energies are single points at those structures, with a free spin and the program's search for lower electronic states, in r²SCAN, r²SCAN+rVV10 and PBEsol at 570 eV, and in HSE06 and DD-PBE0 at 510 eV. (The cutoffs are smooth, and the program's warnings quote their upper ends, 10% higher.) Another method may prefer another site, spin or path than r²SCAN's. DD-PBE0 is PBE0 with 1/ε∞ of exact exchange, here 0.26. A full shell with a wide gap was tested for a magnetic state only in r²SCAN. There is no spin–orbit coupling, and no thermal or zero-point term. A cell's highest filled and lowest empty Kohn–Sham levels are given where they lie at the guest, shifted for its images, which can put them outside the gap.", "cells": "The film is modelled by 6 periodic cells, with no surface, which were chosen from 12 for a low energy and a wide gap. First the learned potential PET-MAD-S 1.6 quenched them from the melt at a median rate of about 600 K/ps, with springs to keep hot anions from pairing. r²SCAN, in an earlier build of our DFT code, then aged each by keeping whichever of over 100 local disturbances lowered it, and r²SCAN+rVV10 relaxed it to zero stress. This record uses 1 of them. Cell 1 is left out, as its film partly crystallised during the searches.", "check_against_measurements": "This film and charge haven't been checked. In the method's main check, which it missed, singly charged ions' barriers in SiO₂ and As₂Se₃ were about a quarter too low. Six looser comparisons were from 56% too low to 31% too high, and four disputed or doubtful measurements were missed by factors of 2 to 9.", "known_errors": "Cells' barriers scatter by a median 21% of their mean. A missed chain leaves a barrier too high, and a missed site too low. Searched twice as hard from another seed, 11 barriers under 2.8 eV moved by a mean of 7% (37% at worst). Higher ones are usually too high: 11 moved by a mean of 12% (39% at worst), mostly downwards. The RPA, at r²SCAN's structures, differed from 113 full shells' barriers by a mean of 4%, and VASP's r²SCAN from 14 barriers by 1%. In cells four times as large, 9 barriers at charge +1 moved by a mean of 1.4%, and 3 other saddles weren't found again. Real films have rarer and deeper traps, and other defects, than a few small cells do.", "film_alone": {"atoms_in_a_cell": {"O": 63, "Y": 42}, "density_g_per_cm3": 5.19, "r²SCAN_permittivity_at_Γ_as_a_median_of_three_cells": {"static": 17.87, "optical": 3.85}, "gap_at_Γ_eV": {"r²SCAN": 4.22, "r²SCAN+rVV10": 4.15, "PBEsol": 3.64, "HSE06": 5.21, "DD-PBE0": 6.03}}, "definitions": "A cell's barrier is the highest top on the lowest chain of hops found that takes the guest from its lowest site to a site at least 10 Å away, and counts from the lowest site. The search, in r²SCAN, pulled the guest from the low sites in many directions, ran elastic bands between some of them, converged the saddles that mattered, and relaxed to both sides of each. The other methods were run only at the first site and r²SCAN's one or two highest tops, so they can miss their own highest. It's that atom's own barrier, with no field and no other defect. The charge is the whole cell's, and the barrier has no correction for its images. The film's strain energy is that of its atoms as they stand, with the guest taken away, over the untouched film. Its lasting change compares the last site with the first, each emptied and relaxed. Two of the film's atoms count as bonded up to 0.33 Å over their covalent radii's sum, unless both are Si, Ge, B or P and they share two or more N, O or C neighbours. A bond is listed as broken or made only if their distance also changes by over 0.5 Å, and a metal's contacts with metals, Si or Ge aren't listed.", "this_charge's_mean_energy_over_the_stablest_at_mid-gap_eV": {"r²SCAN": 0.0, "HSE06": 0.0}, "mean_barrier_eV": {"r²SCAN": 3.48, "r²SCAN+rVV10": 3.5, "PBEsol": 3.16, "HSE06": 3.39, "DD-PBE0": 3.41}, "methods_spread_percent_of_r²SCAN's": 10, "rates": {"about": "log₁₀ of the rate a second of such a move, from each method's mean barrier, with an assumed prefactor of 10¹³ a second, no field, and the film and the charge unchanged. An error of 0.2 eV is 1.5 powers of ten at 400 °C.", "100 °C": {"r²SCAN": -34.0, "r²SCAN+rVV10": -34.3, "PBEsol": -29.7, "HSE06": -32.8, "DD-PBE0": -33.1, "r²SCAN's_slowest_and_fastest_cells": [-34.1, -34.1]}, "400 °C": {"r²SCAN": -13.1, "r²SCAN+rVV10": -13.2, "PBEsol": -10.7, "HSE06": -12.4, "DD-PBE0": -12.5, "r²SCAN's_slowest_and_fastest_cells": [-13.1, -13.1]}}, "by_cell": {"cell 2": {"search": "4 paths that a learned potential proposed, 178 pulls and 6 bands met 92 sites and 22 converged saddles, in 9,146 force calls, of which the last 4,635 gained little or nothing.", "barrier_eV": {"r²SCAN": 3.48, "r²SCAN+rVV10": 3.5, "PBEsol": 3.16, "HSE06": 3.39, "DD-PBE0": 3.41}, "r²SCAN": {"lowest_site": {"film's_bonds_changed": {"broken": {"Y–O": 14}, "made": {"Y–O": 15}}, "neighbours_Å": "O 2.33, O 2.61, Y 3.04, Y 3.46", "guest's_Bader_charge_e": 0.56, "cell's_moment_μB": 0, "film's_strain_energy_eV": 0.77, "atoms_within_3.6_Å_of_the_guest_xyz": "O -1.03 2.06 0.38; O 2.28 1.16 0.51; O 1.68 0.56 -2.14; O 1.46 -1.82 1.69; O -1.58 -0.31 -2.44; Y 0.44 -1.13 -2.78; O 1.70 -2.20 -1.26; Y -2.41 1.15 1.83; Y 0.80 2.93 1.23; Y 3.17 -0.53 -0.83; Y -2.94 -1.59 -0.88; Y 0.59 -3.43 0.13; O -1.48 -0.54 3.11; Y 2.53 0.20 2.49"}, "highest_top": {"distance_from_the_lowest_site_Å": 9.7, "film's_bonds_changed_since_then": {"broken": {"Y–O": 11}, "made": {"Y–O": 12}}, "neighbours_Å": "O 2.20, O 2.38, O 2.60, Y 2.81", "guest's_Bader_charge_e": 0.55, "cell's_moment_μB": 0, "highest_filled_level": {"over_the_film's_valence_edge_eV": 0.6, "share_on_the_guest": 0.24}, "film's_strain_energy_eV": 3.46, "atoms_within_3.6_Å_of_the_guest_xyz": "O -1.00 -1.91 -0.49; O -0.84 -0.40 2.19; O 0.08 2.09 -1.54; Y 0.65 2.62 0.76; O 1.91 -2.16 0.48; Y 0.11 -2.40 1.78; O 1.87 1.29 2.06; Y 0.91 -2.72 -1.45; O 2.01 -1.02 -2.34; Y -2.66 -1.08 -1.69; Y 0.82 0.52 -3.32; O -0.89 -0.91 -3.31"}, "hops": [{"top_eV": 1.0, "neighbours_at_the_top_Å": "O 2.37, O 2.42, O 2.61, Y 3.09", "next_site_eV": 0.74, "neighbours_there_Å": "O 2.39, O 2.40, O 2.62, Y 3.06", "guest_moves_Å": 0.5, "film's_largest_move_Å": 1.9, "lesser_sites_passed": 3}, {"top_eV": 2.99, "neighbours_at_the_top_Å": "O 2.26, O 2.33, O 2.60, Y 2.90, Y 2.91", "next_site_eV": 2.23, "neighbours_there_Å": "O 2.52, O 2.57, Y 3.10, Y 3.21, Y 3.31", "guest_moves_Å": 4.4, "film's_largest_move_Å": 1.8, "lesser_sites_passed": 1}, {"top_eV": 3.35, "neighbours_at_the_top_Å": "O 2.29, O 2.52, O 2.54, O 2.68, Y 2.85", "next_site_eV": 1.78, "neighbours_there_Å": "O 2.31, O 2.59, O 2.71, Y 2.95, Y 3.20", "guest_moves_Å": 1.3, "film's_largest_move_Å": 2.8, "lesser_sites_passed": 1}, {"top_eV": 3.35, "neighbours_at_the_top_Å": "O 2.21, O 2.44, O 2.62, Y 2.98, Y 3.01", "next_site_eV": 0.87, "neighbours_there_Å": "O 2.26, O 2.33, O 2.62, Y 3.08, Y 3.25, Y 3.26", "guest_moves_Å": 3.9, "film's_largest_move_Å": 2.3, "lesser_sites_passed": 3}, {"top_eV": 2.39, "neighbours_at_the_top_Å": "O 2.19, O 2.40, Y 2.87, Y 2.98, Y 3.25", "next_site_eV": 2.16, "neighbours_there_Å": "O 2.21, O 2.30, O 2.54, Y 2.98, Y 3.02, Y 3.24", "guest_moves_Å": 0.4, "film's_largest_move_Å": 2.1, "lesser_sites_passed": 1}, {"top_eV": 3.48, "neighbours_at_the_top_Å": "O 2.20, O 2.38, O 2.60, Y 2.81", "next_site_eV": 1.35, "neighbours_there_Å": "O 2.22, O 2.31, Y 2.98, Y 3.09", "guest_moves_Å": 4.3, "film's_largest_move_Å": 1.4, "lesser_sites_passed": 1}], "film's_bonds_changed_at_the_end": {"broken": {"Y–O": 8}, "made": {"Y–O": 8}}, "lasting_change_in_the_film_eV": 0.29}}}, "run_times": ["further relaxations at one charge, in r²SCAN at the searches' cutoff, in our DFT code (106 atoms): 73 s on one H100.", "a stretch of the search for hops, in r²SCAN at the searches' cutoff, in our DFT code, 2 runs (106 atoms): 293 to 501 s each on one H100.", "searches for saddles and their ends with a learned potential, and not DFT, 2 runs (106 atoms): 491 to 622 s each on one shared H100.", "saddles from proposed paths, in r²SCAN at the searches' cutoff, in our DFT code (106 atoms): 92 s on one H100.", "single points in r²SCAN, with the search for lower states, in our DFT code, 4 runs (105 to 106 atoms): 239 to 729 s each on 8 vCPUs (AMD EPYC 9755).", "single points in r²SCAN, then r²SCAN+rVV10, then PBEsol, with the search for lower states, in our DFT code, 3 runs (106 atoms): 151 to 157 s each on 8 vCPUs (AMD EPYC 9755).", "single points in HSE06, then DD-PBE0, with the search for lower states, in our DFT code, 3 runs (106 atoms): 15 to 21 s each on one H100.", "relaxations of the film with the guest taken out, in r²SCAN at the searches' cutoff, in our DFT code (105 atoms): 456 s on 4 vCPUs (AMD EPYC 9755)."]}